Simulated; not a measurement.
{"material": "amorphous SiO₂/largely crystalline HfO₂ with an oxide layer of 75% Ti and 25% Ge", "family": "dipole layers between amorphous silica and largely crystalline hafnia", "design": {"dopant": "Ti", "codopant": "Ge", "share": 25}, "added_cations_1e14_per_cm2": {"Ge": 1.81, "Ti": 5.44}, "method": "Learned potentials made this structure. NEP89 quenched the two films, and PET-MAD relaxed them, and then, with every mass set to 25 u, melted the middle of the stack at 5000 K, held it at 3200 K for 4.5 ps, cooled it to 1400 K in 9 ps and then to 100 K, and relaxed it. r²SCAN at 500 eV (PAW, Γ point, dipole correction) then relaxed it for up to 12 steps, towards 0.12 eV/Å. Atoms tagged 0 stayed where the potentials put them, and those tagged 2 moved as one body. The undoped stacks' and crystalline oxides' values were calculated beforehand in the DFT code, with the same PAW files. A threshold shift is the vacuum step of a blank, which is the same stack with a layer of HfO₂, less this stack's.", "check_against_measurements": "This method missed its check: for six elements, differences between mean shifts were 0.32 V off, where 0.25 was allowed and predicting no change gives 0.44. That supports a large change's direction, and not its size. The other quantities are unchecked. No measured shift was compared for Ge. Measured with Ti alone, in other stacks: about +0.25 V for 1 nm of its oxide (Maeng et al., Applied Physics Letters 96, 082905, 2010).", "limits": "There is no silicon channel, gate metal or fixed charge, and the layer was put at the interface by hand. The potentials have no explicit long-range electrostatics. PET-MAD's energies favour large dipoles more than r²SCAN's do, so it probably exaggerates differences between layers. The slab's free faces can set its gap. The melt's height is fixed by an assumed volume for each oxide, which the added thickness mostly repeats.", "note": "This is one small glass. Its step scatters from glass to glass by 0.6 to 1.2 V, depending on the layer, so only the mean of many is a prediction. A state's shares are as the DFT code divides it among the atoms, and another division would give other shares.", "zero_of_the_shifts": "The blank only adds HfO₂ to HfO₂, which should shift nothing, yet its vacuum step lies 0.26 ± 0.05 V from that of the stack with no layer, for an unknown cause. So the zero of these shifts is unsure by about that much, and those from the blank were mostly more negative than the measured ones. This layer's mean shift is negative from the blank and positive from the stack with no layer, so the calculation doesn't show which way it moves a threshold.", "threshold_shift_of_all_cells_V": {"mean": -0.078, "standard_error": 0.054, "cells": 124, "mean_from_the_stack_with_no_layer": 0.187}, "r2SCAN": {"vacuum_step_hafnia_less_silica_eV": -1.84, "slab_gap_eV": 2.789, "highest_filled_state_shares": {"O": 0.96, "Si": 0.02, "Hf": 0.0, "Ti": 0.01, "Ge": 0.0}, "lowest_empty_state_shares": {"O": 0.2, "Si": 0.0, "Hf": 0.03, "Ti": 0.77, "Ge": 0.0}, "threshold_shift_V": -0.055, "largest_force_left_eV_per_angstrom": 0.095, "dopants": {"Ge": {"effective_coordination_number": 3.93, "oxygen_bond_angstrom": 1.738, "share_of_its_oxygens_on_Si": 0.43, "share_of_its_oxygens_on_Hf": 0.43}, "Ti": {"effective_coordination_number": 4.55, "oxygen_bond_angstrom": 1.881, "share_of_its_oxygens_on_Si": 0.38, "share_of_its_oxygens_on_Hf": 0.62}}, "Si_O_Si_bridges": 42, "oxygens_on_one_Si": 13, "O_O_bonds": 0}, "structure_from_the_learned_potentials": {"cell_angstrom": [10.5, 10.5, 29.0], "elements": "O O O O Si Si O Si Si Si Si O O Si O O O O Si O O O Si O O O Si Si O Si Si Si Si O O O O Si O O O Si O Si O O O O Si O O O O O O Si Si O Si O O O O O Si O O O O Si O O Hf O O O O O O O O O O O O O O Hf O Hf O Hf O O Hf O O O O O Hf Hf O Hf O O O O O Hf O Hf Hf Hf O Hf O Hf O Hf O O O O O O Hf Hf Hf O Hf O O O Hf Hf Hf O O O O Hf Hf O Ti O O O O O O O Ti Ti Ti Ti O O O O O O O Ge Ge O O Ti", "tags": "111001101011111101001001001001000101011101111011100000110100111010100101112111121122211222112212121121212222222112221212121211122212112121121112111111111111111111111111", "positions_angstrom": [[1.921, 4.34, 11.091], [0.807, 5.789, 13.006], [4.061, 5.579, 15.414], [1.158, 9.436, 7.248], [10.282, 9.322, 8.054], [7.399, 2.907, 13.729], [4.904, 0.832, 12.031], [3.871, 9.848, 6.562], [1.305, 4.308, 12.586], [7.702, 5.45, 6.513], [3.919, 0.177, 9.397], [4.247, 7.216, 10.781], [4.052, 7.026, 13.269], [3.795, 7.032, 14.84], [5.865, 8.896, 12.187], [1.262, 2.298, 9.502], [6.388, 6.367, 6.314], [2.796, 0.452, 10.548], [8.786, 3.986, 8.906], [4.925, 8.612, 6.392], [10.255, 4.458, 9.389], [4.45, 1.598, 8.883], [5.206, 7.167, 7.075], [9.414, 1.537, 10.028], [5.641, 7.363, 8.64], [8.546, 9.056, 5.474], [4.383, 8.106, 12.12], [4.771, 2.083, 7.37], [7.656, 3.997, 5.779], [1.309, 3.964, 9.625], [1.164, 9.407, 5.636], [3.706, 4.853, 7.97], [9.131, 0.048, 5.877], [4.775, 5.003, 9.216], [3.899, 6.18, 7.035], [7.776, 3.396, 10.079], [9.299, 10.493, 7.506], [7.16, 5.572, 12.372], [7.169, 0.603, 10.745], [6.49, 1.586, 14.102], [9.624, 7.906, 7.593], [0.42, 0.97, 10.177], [2.288, 3.867, 13.817], [8.082, 1.948, 10.781], [5.13, 9.798, 9.979], [0.422, 7.996, 5.228], [0.521, 0.769, 11.795], [6.546, 6.019, 10.939], [5.333, 6.377, 9.904], [3.931, 3.467, 7.138], [6.352, 2.299, 7.238], [4.395, 0.877, 6.327], [0.125, 0.099, 5.17], [2.744, 9.601, 5.377], [8.469, 8.028, 18.124], [3.342, 0.361, 12.11], [9.46, 7.758, 5.958], [6.698, 6.639, 13.526], [7.792, 2.586, 6.584], [8.871, 6.288, 5.738], [6.906, 3.832, 15.289], [6.704, 4.079, 12.79], [8.777, 5.662, 12.402], [8.246, 1.367, 5.595], [5.91, 10.292, 11.306], [8.867, 2.793, 7.796], [0.101, 3.268, 12.557], [2.251, 5.004, 8.669], [7.91, 5.144, 8.119], [9.836, 6.147, 13.546], [3.472, 9.816, 8.15], [0.286, 9.95, 9.499], [4.539, 9.498, 16.966], [0.695, 1.512, 14.711], [1.56, 9.532, 23.827], [8.691, 6.181, 20.069], [9.51, 5.489, 15.023], [5.974, 6.3, 20.154], [5.914, 8.472, 18.405], [6.802, 6.034, 23.83], [3.193, 9.305, 20.239], [0.591, 1.656, 18.819], [1.874, 7.781, 22.01], [9.618, 9.537, 23.777], [9.614, 6.041, 23.784], [8.148, 4.734, 17.968], [8.682, 2.567, 20.162], [5.655, 0.784, 23.398], [4.405, 4.291, 21.817], [8.247, 6.037, 22.308], [5.961, 2.46, 17.207], [4.34, 7.691, 19.673], [4.404, 0.784, 21.812], [7.13, 4.286, 22.014], [5.262, 4.431, 16.418], [7.129, 0.785, 22.014], [3.27, 6.041, 20.124], [4.36, 6.044, 23.775], [5.772, 2.942, 19.929], [0.69, 4.622, 19.016], [5.659, 4.285, 23.401], [2.253, 0.356, 19.407], [7.129, 7.786, 22.016], [1.971, 3.29, 18.427], [1.878, 0.784, 22.01], [9.657, 0.785, 21.824], [9.616, 2.535, 23.779], [6.803, 9.536, 23.83], [1.875, 4.288, 22.004], [2.992, 9.533, 22.294], [4.362, 9.536, 23.767], [9.396, 0.74, 19.691], [0.255, 1.128, 16.645], [0.412, 0.783, 23.405], [9.656, 4.288, 21.825], [5.654, 7.785, 23.402], [3.336, 8.127, 17.867], [0.413, 4.284, 23.405], [9.802, 7.76, 13.627], [0.41, 7.782, 23.408], [0.487, 9.778, 19.853], [1.559, 6.03, 23.828], [8.469, 9.449, 20.173], [1.559, 2.537, 23.821], [2.436, 7.713, 15.326], [2.773, 2.31, 20.024], [4.774, 4.658, 19.739], [2.995, 6.035, 22.296], [8.245, 9.536, 22.306], [4.362, 2.536, 23.766], [9.372, 4.327, 19.533], [6.803, 2.535, 23.825], [3.813, 3.884, 18.055], [9.096, 0.07, 13.72], [8.247, 2.535, 22.304], [9.875, 8.017, 19.711], [2.994, 2.537, 22.292], [5.302, 5.704, 18.015], [1.943, 2.402, 16.63], [9.657, 7.782, 21.824], [0.576, 7.366, 18.292], [1.452, 8.378, 16.913], [7.158, 6.49, 18.435], [4.404, 7.784, 21.814], [5.52, 1.458, 15.587], [7.835, 8.665, 15.394], [6.927, 6.175, 16.315], [8.26, 2.173, 12.375], [3.271, 9.263, 12.386], [6.359, 10.42, 16.713], [4.299, 2.874, 15.318], [7.125, 0.612, 19.149], [8.713, 4.095, 15.966], [10.1, 1.604, 13.169], [5.659, 1.615, 18.794], [2.574, 2.354, 14.703], [4.115, 0.286, 15.515], [4.187, 0.465, 18.437], [8.867, 2.878, 14.507], [9.75, 2.937, 16.914], [0.034, 9.45, 15.834], [2.758, 1.304, 13.24], [5.078, 8.018, 15.43], [6.745, 7.356, 15.08], [9.344, 9.127, 14.568], [1.8, 10.299, 17.454], [9.136, 0.184, 17.693], [7.534, 9.706, 17.975]]}, "structure_after_r2SCAN": {"cell_angstrom": [10.5, 10.5, 29.0], "elements": "O O O O Si Si O Si Si Si Si O O Si O O O O Si O O O Si O O O Si Si O Si Si Si Si O O O O Si O O O Si O Si O O O O Si O O O O O O Si Si O Si O O O O O Si O O O O Si O O Hf O O O O O O O O O O O O O O Hf O Hf O Hf O O Hf O O O O O Hf Hf O Hf O O O O O Hf O Hf Hf Hf O Hf O Hf O Hf O O O O O O Hf Hf Hf O Hf O O O Hf Hf Hf O O O O Hf Hf O Ti O O O O O O O Ti Ti Ti Ti O O O O O O O Ge Ge O O Ti", "tags": "111001101011111101001001001001000101011101111011100000110100111010100101112111121122211222112212121121212222222112221212121211122212112121121112111111111111111111111111", "positions_angstrom": [[1.933, 4.346, 11.096], [0.869, 5.806, 13.04], [4.128, 5.654, 15.481], [1.158, 9.436, 7.248], [10.282, 9.322, 8.054], [7.46, 2.949, 13.767], [4.936, 0.834, 12.036], [3.871, 9.848, 6.562], [1.351, 4.323, 12.604], [7.702, 5.45, 6.513], [3.934, 0.174, 9.393], [4.261, 7.214, 10.803], [4.12, 7.054, 13.31], [3.876, 7.102, 14.884], [5.899, 8.902, 12.176], [1.286, 2.3, 9.516], [6.388, 6.367, 6.314], [2.825, 0.444, 10.564], [8.786, 3.986, 8.906], [4.925, 8.612, 6.392], [10.258, 4.447, 9.397], [4.45, 1.598, 8.883], [5.206, 7.167, 7.075], [9.44, 1.561, 10.058], [5.641, 7.363, 8.64], [8.546, 9.056, 5.474], [4.42, 8.113, 12.134], [4.771, 2.083, 7.37], [7.656, 3.997, 5.779], [1.318, 3.968, 9.629], [1.164, 9.407, 5.636], [3.706, 4.853, 7.97], [9.131, 0.048, 5.877], [4.777, 5.011, 9.222], [3.899, 6.18, 7.035], [7.79, 3.406, 10.097], [9.299, 10.493, 7.506], [7.211, 5.63, 12.4], [7.208, 0.617, 10.786], [6.533, 1.638, 14.14], [9.624, 7.906, 7.593], [0.437, 0.978, 10.181], [2.358, 3.87, 13.818], [8.111, 1.969, 10.813], [5.167, 9.821, 9.967], [0.422, 7.996, 5.228], [0.548, 0.789, 11.81], [6.562, 6.044, 10.968], [5.344, 6.381, 9.913], [3.931, 3.467, 7.138], [6.352, 2.299, 7.238], [4.395, 0.877, 6.327], [0.125, 0.099, 5.17], [2.744, 9.601, 5.377], [8.547, 8.075, 18.197], [3.376, 0.364, 12.123], [9.46, 7.758, 5.958], [6.768, 6.7, 13.566], [7.792, 2.586, 6.584], [8.871, 6.288, 5.738], [6.98, 3.865, 15.353], [6.773, 4.139, 12.851], [8.83, 5.727, 12.419], [8.246, 1.367, 5.595], [5.94, 10.3, 11.301], [8.867, 2.793, 7.796], [0.135, 3.298, 12.607], [2.251, 5.004, 8.669], [7.91, 5.144, 8.119], [9.896, 6.172, 13.574], [3.472, 9.816, 8.15], [0.287, 9.96, 9.503], [4.618, 9.559, 17.029], [0.764, 1.545, 14.746], [1.651, 9.592, 23.9], [8.77, 6.237, 20.139], [9.57, 5.5, 15.044], [6.057, 6.33, 20.218], [5.995, 8.535, 18.482], [6.894, 6.093, 23.903], [3.278, 9.357, 20.312], [0.678, 1.687, 18.856], [1.966, 7.841, 22.084], [9.709, 9.596, 23.851], [9.706, 6.101, 23.858], [8.242, 4.782, 18.013], [8.782, 2.625, 20.234], [5.746, 0.844, 23.472], [4.496, 4.351, 21.89], [8.338, 6.097, 22.381], [5.995, 2.527, 17.268], [4.425, 7.747, 19.738], [4.496, 0.844, 21.886], [7.222, 4.346, 22.088], [5.326, 4.498, 16.475], [7.221, 0.845, 22.087], [3.353, 6.108, 20.21], [4.452, 6.104, 23.849], [5.848, 3.003, 19.99], [0.749, 4.648, 19.062], [5.75, 4.345, 23.475], [2.341, 0.404, 19.481], [7.22, 7.846, 22.09], [2.026, 3.323, 18.449], [1.969, 0.844, 22.083], [9.748, 0.845, 21.897], [9.708, 2.595, 23.852], [6.895, 9.596, 23.903], [1.967, 4.348, 22.078], [3.084, 9.593, 22.367], [4.453, 9.596, 23.84], [9.489, 0.801, 19.75], [0.342, 1.126, 16.686], [0.503, 0.843, 23.478], [9.747, 4.348, 21.898], [5.746, 7.845, 23.476], [3.429, 8.173, 17.936], [0.504, 4.344, 23.479], [9.884, 7.783, 13.7], [0.501, 7.842, 23.482], [0.565, 9.831, 19.936], [1.65, 6.09, 23.902], [8.542, 9.514, 20.235], [1.651, 2.597, 23.895], [2.53, 7.795, 15.388], [2.838, 2.382, 20.077], [4.824, 4.707, 19.801], [3.087, 6.095, 22.37], [8.336, 9.595, 22.38], [4.453, 2.596, 23.84], [9.442, 4.389, 19.6], [6.895, 2.595, 23.899], [3.854, 3.966, 18.107], [9.163, 0.096, 13.798], [8.338, 2.595, 22.378], [9.949, 8.075, 19.784], [3.085, 2.597, 22.365], [5.38, 5.744, 18.089], [2.03, 2.406, 16.663], [9.749, 7.842, 21.897], [0.647, 7.411, 18.37], [1.542, 8.405, 16.994], [7.241, 6.53, 18.492], [4.496, 7.844, 21.888], [5.572, 1.532, 15.635], [7.918, 8.708, 15.458], [6.965, 6.241, 16.373], [8.303, 2.203, 12.41], [3.31, 9.268, 12.409], [6.434, 10.483, 16.788], [4.358, 2.943, 15.357], [7.223, 0.702, 19.199], [8.802, 4.096, 16.009], [10.158, 1.616, 13.203], [5.734, 1.674, 18.855], [2.637, 2.367, 14.732], [4.173, 0.354, 15.589], [4.267, 0.509, 18.518], [8.921, 2.882, 14.552], [9.839, 2.936, 16.942], [0.126, 9.482, 15.896], [2.812, 1.293, 13.277], [5.156, 8.093, 15.459], [6.818, 7.411, 15.122], [9.431, 9.15, 14.637], [1.89, 10.317, 17.533], [9.228, 0.206, 17.762], [7.608, 9.757, 18.057]]}, "run_times": ["melt and quench of 2 cells with the learned potential PET-MAD, 64 runs (168 atoms): 2,078 to 5,121 s each on 4 vCPUs (AMD EPYC, Intel Xeon).", "r²SCAN relaxation, 128 runs (168 atoms): 101 to 669 s each on 16 vCPUs (AMD EPYC, Intel Xeon).", "HSE06 single point, 4 runs (168 atoms): 376 to 597 s each on 16 vCPUs (AMD EPYC)."]}